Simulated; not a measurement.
{"material": "amorphous Ge₁₃Se₅₁Te₃₆", "nominal_atomic_percent": {"Ge": 13.0, "Se": 51.0, "Te": 36.0}, "how_its_cells_were_made": "A learned potential (a NEP) cooled 6 melts of about 100 atoms (starting temperature 1200 K) at 0.7 K/ps, under 0.3 GPa, and another, PET-MAD, annealed them. VASP, in r²SCAN+rVV10 without spin, then relaxed each glass's atoms and volume at 0 K. The melts were cooled under a load, which was chosen to bring six trial glasses near their measured densities. So fast a quench leaves more disorder than a real glass has, and the composition may really crystallise or unmix.", "cell": "Number 4 of 6. One cell's values scatter about the glass's.", "atoms_in_the_cell": {"Ge": 13, "Se": 51, "Te": 36}, "structure": {"method": "A learned potential's quench, last relaxed in r²SCAN+rVV10 by our DFT code.", "cubic_cell_side_angstrom": 14.854, "positions_angstrom": {"Ge": [[7.76, 9.43, 2.71], [3.47, 7.47, 7.46], [6.7, 14.14, 7.35], [1.4, 0.72, 3.67], [3.36, 9.03, 10.84], [8.39, 13.28, 11.65], [13.84, 10.87, 10.62], [1.76, 2.48, 9.93], [6.7, 7.96, 5.92], [3.62, 5.65, 10.53], [5.6, 11.32, 5.15], [0.01, 2.95, 2.07], [11.35, 2.34, 1.59]], "Se": [[6.63, 14.12, 1.59], [1.01, 11.42, 9.44], [1.62, 3.08, 3.83], [6.74, 1.67, 7.41], [4.0, 5.26, 8.18], [10.7, 2.61, 6.95], [6.53, 13.5, 5.03], [7.76, 8.41, 0.53], [7.4, 6.38, 7.52], [5.03, 8.64, 12.5], [14.18, 10.05, 12.83], [7.49, 1.86, 11.58], [13.63, 2.75, 11.81], [2.91, 2.05, 7.86], [12.83, 9.0, 9.55], [6.66, 14.56, 12.71], [0.42, 14.53, 5.56], [13.12, 5.3, 6.38], [7.44, 11.19, 11.35], [1.86, 7.19, 10.92], [8.2, 7.54, 4.11], [5.2, 4.39, 4.98], [9.44, 11.11, 2.63], [5.0, 13.38, 8.79], [7.13, 10.22, 6.59], [0.59, 3.97, 0.03], [13.39, 6.59, 12.62], [3.28, 11.41, 5.79], [12.79, 3.75, 2.87], [4.13, 5.52, 14.42], [1.16, 0.43, 10.95], [13.68, 12.27, 1.09], [2.52, 11.22, 11.24], [4.39, 9.25, 8.7], [9.66, 3.81, 0.91], [5.67, 2.75, 1.75], [5.58, 10.39, 2.94], [3.28, 3.54, 11.48], [1.14, 7.69, 7.22], [12.45, 1.28, 14.57], [8.86, 13.33, 7.93], [10.01, 13.31, 13.45], [12.34, 12.5, 4.4], [9.19, 14.67, 9.83], [13.95, 10.82, 4.72], [9.37, 9.67, 14.27], [3.46, 14.5, 3.16], [6.7, 3.04, 13.43], [10.72, 0.41, 2.81], [4.43, 7.68, 5.28], [14.75, 0.59, 1.84]], "Te": [[12.61, 13.04, 7.98], [5.4, 1.9, 5.21], [2.57, 12.12, 3.44], [3.4, 7.14, 1.4], [5.93, 6.58, 11.32], [3.78, 11.88, 14.58], [0.79, 5.13, 6.86], [12.15, 12.81, 10.68], [10.12, 11.49, 5.08], [2.97, 14.4, 7.47], [11.95, 4.52, 12.51], [7.82, 1.65, 0.54], [8.57, 1.29, 3.93], [14.62, 10.0, 2.31], [9.76, 7.39, 7.65], [8.82, 9.62, 9.65], [13.78, 6.79, 0.52], [10.32, 1.01, 13.19], [11.74, 9.07, 0.68], [9.42, 3.42, 9.03], [9.4, 3.66, 5.0], [0.33, 12.18, 13.92], [13.29, 0.87, 8.6], [1.46, 8.31, 14.72], [3.59, 14.82, 11.72], [14.46, 3.95, 9.59], [3.18, 14.57, 14.41], [12.95, 7.53, 5.16], [10.65, 5.7, 9.93], [6.59, 4.88, 2.83], [0.16, 7.11, 3.39], [13.68, 1.68, 6.03], [10.97, 6.61, 1.6], [10.93, 8.85, 11.26], [6.59, 12.4, 14.65], [3.16, 3.35, 0.43]]}}, "density": {"method": "The volume that VASP's r²SCAN+rVV10 gave after the learned potential's quench.", "known_error": "It was about 4% under the measured density in 32 chalcogenide glasses and films.", "g_per_cm3": 4.85}, "thermal_conductivity": {"method": "Calculated by the harmonic theory of Allen and Feldman, in r²SCAN+rVV10 without spin, by our plane-wave PAW DFT code. That relaxed the cell's atoms again at its volume, to 0.003 eV/Å, and found its force constants by perturbation theory, at 300 eV and Γ. They were interpolated to 4×4×4 wavevectors. The long-ranged forces of the Born charges are left out in this cell, where the filled and empty levels at that k-point, which may be a defect's, lie within 0.5 eV, and the levels there are smeared by 0.05 eV. A mode's diffusivity sums its couplings to the others by the heat flux, and we gave that sum's delta function a Gaussian's standard deviation of 0.31 meV, which is four spacings of the lower half of the modes. The modes have Bose–Einstein statistics, and the structure is frozen at every temperature. Anharmonicity, the long free paths of sound waves, any electrons' heat and a film's interfaces are left out.", "known_error": "It usually reads low, and it failed its check on changes. For about 35 chalcogenide glasses and films at room temperature, it gave a median of about 0.75 of the measured value, and 0.6 to 1.15 for eight in ten. Most bulk selenides read about 0.7, as did Ge₂Sb₂Te₅, the best-measured film, while one laboratory's films and two Te-rich glasses mostly read high. It followed the changes among bulk Ge–Ga–Se glasses, but among like tellurides it did worse than assuming none. Other temperatures are unchecked, and many such glasses soften or crystallise below 600 K.", "at_300_k_w_per_m_k": 0.127, "along_x_y_and_z_at_300_k_w_per_m_k": [0.131, 0.125, 0.126], "by_temperature_w_per_m_k": {"100 K": 0.12, "150 K": 0.124, "200 K": 0.126, "250 K": 0.127, "300 K": 0.127, "400 K": 0.128, "500 K": 0.128, "600 K": 0.128}}, "run_times": ["r²SCAN+rVV10 relaxation, perturbation theory and Allen–Feldman sums in our DFT code (100 atoms): 2,905 s on 16 vCPUs (AMD EPYC)."]}